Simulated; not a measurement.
{"formula": "C17H14O6", "space_group": "P-1", "property": "orbital make-up of the electronic states", "method": {"name": "r²SCAN+rVV10, with Löwdin's projections of the states", "program": "our DFT code", "known_error": "In our tests on 61 crystals, our DFT code and VASP agreed within 0.05 eV on a centre and 1 point on a share nine times in ten, but another choice of orbitals often changes a share by 10 to 60% of itself, and typically moves a centre by 0.1 eV, or by 0.3 for an early metal's d and 0.7 for a metal's p."}, "notes": ["Our DFT code projects the states on free atoms' orbitals, made orthogonal by Löwdin's method, and our own script averages over energy, so counts and shares are approximate.", "A shell's centre is the mean energy of the middle 80% of its filled states, over all its element's atoms, and its marks are the means around their 10% and 90% points. Its count includes its share of the bonds, so a formally empty shell has one too.", "What a shell has below the lowest energy that is counted, as in the 2s bands of N, O and F, is left out, so its count can be short.", "Energies are from the valence-band top, and states are counted down to −12 eV. A shell may have gaps between its marks, so its centre is a mean and needn't be a level. Weight in a distant band can pull a mark far out, and the centre too.", "The shares of the highest filled and the lowest empty state are means over any states that are degenerate with them. Those within 0.3 eV can differ, since a flatter band nearby can outweigh that state.", "The rest of the states lies in shells that aren't named, such as most elements' outer s, or in no orbital, as between the atoms.", "The remaining notes are on the crystal's structure and ground state.", "In a crystal of molecules, the gap in r²SCAN+rVV10 was typically 35 to 45% narrower than by G₀W₀ in our tests."], "values": {"filled_shells": {"C 2p": {"electrons_per_atom": 2.6, "centre_eV": -5.47, "lower_mark_eV": -9.7, "upper_mark_eV": -1.2}, "H 1s": {"electrons_per_atom": 0.6, "centre_eV": -6.12, "lower_mark_eV": -9.9, "upper_mark_eV": -3.3}, "O 2p": {"electrons_per_atom": 4.3, "centre_eV": -4.93, "lower_mark_eV": -8.9, "upper_mark_eV": -1.3}}, "shares_within_0.3_eV_of_the_valence_band_top_percent": {"C 2p": 77, "O 2p": 21, "H 1s": 1, "the rest": 1}, "shares_within_0.3_eV_of_the_conduction_band_bottom_percent": {"C 2p": 76, "O 2p": 21, "the rest": 3}, "shares_of_the_highest_filled_state_percent": {"C 2p": 77, "O 2p": 21, "H 1s": 1, "the rest": 1}, "shares_of_the_lowest_empty_state_percent": {"C 2p": 75, "O 2p": 23, "the rest": 3}}, "structure": {"cell": {"a": 6.746, "b": 6.998, "c": 14.567, "alpha": 82.31, "beta": 88.89, "gamma": 77.04}, "sites": [["C", "2i", 0.0198, 0.2871, 0.2001], ["C", "2i", 0.0382, 0.7783, 0.1236], ["C", "2i", 0.0363, 0.7289, 0.9579], ["C", "2i", 0.0697, 0.2215, 0.9575], ["C", "2i", 0.0614, 0.1703, 0.7962], ["C", "2i", 0.0904, 0.3048, 0.3575], ["C", "2i", 0.1168, 0.6167, 0.6276], ["C", "2i", 0.1608, 0.2553, 0.2714], ["C", "2i", 0.1879, 0.6384, 0.7878], ["C", "2i", 0.2408, 0.6606, 0.95], ["C", "2i", 0.2566, 0.5875, 0.7], ["C", "2i", 0.2833, 0.7035, 0.4885], ["C", "2i", 0.2739, 0.1165, 0.7964], ["C", "2i", 0.2831, 0.1725, 0.9555], ["C", "2i", 0.2848, 0.0785, 0.637], ["C", "2i", 0.3283, 0.6128, 0.864], ["C", "2i", 0.3836, 0.1202, 0.8762], ["H", "2i", -0.0269, 0.1709, 0.7349], ["H", "2i", 0.1687, 0.3552, 0.4757], ["H", "2i", 0.2027, 0.7359, 0.125], ["H", "2i", 0.1826, 0.8505, 0.4738], ["H", "2i", 0.1777, -0.0186, 0.6401], ["H", "2i", 0.2045, 0.2319, 0.6172], ["H", "2i", 0.3206, 0.1966, 0.2606], ["H", "2i", 0.3305, 0.643, 0.4245], ["H", "2i", 0.3383, 0.6325, 0.0107], ["H", "2i", 0.3695, 0.18, 0.0162], ["H", "2i", 0.4169, 0.7115, 0.5276], ["H", "2i", 0.4028, 0.0351, 0.5871], ["H", "2i", 0.4517, 0.9173, 0.1263], ["H", "2i", 0.4801, 0.4866, 0.2505], ["O", "2i", 0.0919, 0.2429, 0.1157], ["O", "2i", 0.1754, 0.5689, 0.5407], ["O", "2i", 0.2254, 0.2736, 0.428], ["O", "2i", 0.3868, 0.0591, 0.7233], ["O", "2i", 0.454, 0.5147, 0.6871], ["O", "2i", 0.4828, 0.4509, 0.1463]], "relaxed_in": "r²SCAN+rVV10", "starting_structure": "a measured one from the Crystallography Open Database"}, "ground_state": {"method": "r²SCAN+rVV10", "program": "our DFT code", "energy_above_hull_meV_per_atom": 246, "magnetic_order": "none"}, "notes_on_the_results": {"notes": ["The remaining notes are on the crystal's structure and ground state.", "Its volume ends 6% smaller than in the measured structure from which it began. The calculation leaves out thermal and zero-point expansion."]}, "run_times": {"this_property": ["Our DFT code, r²SCAN+rVV10 single point with density of states (74 atoms, 48 k-points, 288-point k-mesh for the density of states): 3.9 min on 16 vCPUs (Intel Xeon)."]}}